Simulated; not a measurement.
{"formula": "C14H11O4Rb", "space_group": "C2/c", "property": "refractive index and optical absorption", "method": {"name": "r²SCAN+rVV10 by independent particles, moved to HSE06's gap, without excitons, local fields, phonons or spin–orbit coupling", "program": "dft", "known_error": "In our tests on 54 crystals with direct gaps over 1.2 eV, it missed the refractive index measured below the gap by 3% on average, while Abbe numbers were about a quarter too high, and absorption near the edge was often only half the measured."}, "notes": ["Local fields would lower the index and the absorption most for light polarised perpendicular to its layers. In our tests on four layered semiconductors, that index less the one within the layers was 0.2 to 0.6 too high, so a large birefringence may be half the real one, and a small one many times too small or of the wrong sign.", "The remaining notes are on the crystal's structure and ground state.", "The gap in r²SCAN+rVV10 is typically 20 to 30% too narrow, by our tests."], "values": {"refractive_index_at_long_wavelengths": 1.75, "electronic_permittivity": 3.07, "refractive_index_at_589_nm": 1.8, "refractive_index_at_589_nm_by_polarisation": {"along b": 1.58, "at 38° from c": 1.85, "at 43° from a": 1.95}, "birefringence_at_long_wavelengths": 0.335, "birefringence_at_589_nm": 0.376, "abbe_number": 23, "onset_of_direct_absorption_at_1_per_μm_eV": 4.7, "onset_above_band_gap_eV": 0.24, "onset_of_direct_absorption_at_10_per_μm_eV": 4.86, "direct_absorption_at_589_nm_per_μm": 0, "efficiency_of_an_ideal_solar_cell_0.5_μm_thick_by_direct_absorption_percent": 0.0}, "structure": {"cell": {"a": 28.891, "b": 3.753, "c": 11.281, "beta": 94.77}, "sites": [["Rb", "4e", 0, 0.4012, 0.25], ["H", "4a", 0, 0, 0], ["H", "8f", 0.1034, 0.0108, 0.7165], ["H", "8f", 0.1377, 0.3988, 0.8803], ["H", "8f", 0.183, 0.1144, 0.302], ["H", "8f", 0.218, 0.4677, 0.4668], ["H", "8f", 0.2406, 0.3856, 0.1777], ["C", "8f", 0.0687, 0.1028, 0.9858], ["C", "8f", 0.1159, 0.1843, 0.0423], ["C", "8f", 0.1284, 0.1079, 0.1617], ["C", "8f", 0.1483, 0.3377, 0.9724], ["C", "8f", 0.1733, 0.1793, 0.2096], ["C", "8f", 0.1929, 0.4116, 0.021], ["C", "8f", 0.2056, 0.3306, 0.1397], ["O", "8f", 0.0376, 0.0062, 0.0563], ["O", "8f", 0.0602, 0.1295, 0.8766]], "relaxed_in": "r²SCAN+rVV10", "starting_structure": "a measured one from the Crystallography Open Database"}, "ground_state": {"method": "r²SCAN+rVV10", "program": "dft", "energy_above_hull_meV_per_atom": 145, "magnetic_order": "none"}, "notes_on_the_results": {"notes": ["Every transition is moved up by 0.75 eV, which makes the least direct gap 4.70 eV, as in HSE06. The band gap in HSE06 is 4.47 eV, and without phonons nothing is absorbed between the two.", "The transition across r²SCAN+rVV10's least direct gap, at Γ, is weak: its Kane energy 2|p|²/m is 0.89 eV, as a mean over polarisations. The first transition at that point whose mean Kane energy is 1 eV or more lies 0.27 eV higher.", "Some polarisation reaches 1 per μm at 4.70 eV, and at 4.91 eV all of them do, a spread of 0.21 eV. The first polarisation lies at 7° from a and the last perpendicular to the ab plane, 85° apart.", "Up to 12 eV, the mean ε₂, smoothed by 0.1 eV, has peaks of 5.4 at 5.3 eV, 5.7 at 6.3 eV, 1.7 at 7.9 eV and 1.1 at 8.9 eV.", "The onsets share the error of HSE06's gap. In our tests on crystals other than halides to which it gave 4 to 6 eV, HSE06 missed 14 measured band gaps by 0.4 eV on average, nearly always too narrow, and 28 edges of absorption by as much, either way.", "The remaining notes are on the crystal's structure and ground state.", "Its volume ends 5% smaller than in the measured structure from which it began. The calculation leaves out thermal and zero-point expansion."]}, "run_times": {"this_property": ["HSE06 single point with band energies (60 atoms, 10 k-points, bands at 6 k-points): 31 s on 16 vCPUs (AMD EPYC).", "r²SCAN+rVV10 single point with independent-particle optics (60 atoms, 40 k-points, 20-point k-mesh for the optics, 247 bands, k·p interpolation between the k-points): 54 s on 16 vCPUs (AMD EPYC).", "r²SCAN+rVV10 single point with independent-particle optics (60 atoms, 40 k-points, 1 k-point for the optics, 91 empty bands): 32 s on 16 vCPUs (AMD EPYC).", "Together these used 31 vCPU-minutes."]}}